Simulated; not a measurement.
{"formula": "LaAl2", "space_group": "Fd-3m", "property": "the elastic constants, and the bulk, shear and Young's moduli", "method": {"name": "small strains, starting from the crystal as relaxed in vdW-DF-cx", "program": "VASP 6.6.1", "run_in": "vdW-DF-cx", "as_run": ["VASP strained the relaxed crystal, in vdW-DF-cx."], "in_general": "The cell is strained slightly along each independent direction, its atoms are relaxed, and the elastic constants are read from the stresses, in the ground state's own method and magnetic order. The moduli are Hill's means for a dense polycrystal at 0 K. They say how a perfect crystal gives at first, and nothing of when it yields or breaks. Our DFT code, VASP or ABINIT gives the forces and stresses, and our own scripts fit the constants to them. Outside our DFT code they also relax the atoms, and they correct VASP's stress for its cutoff."}, "notes": ["VASP strained the relaxed crystal, in vdW-DF-cx."], "values": {"bulk_modulus_in_GPa": 72, "shear_modulus_in_GPa": 48, "Young's_modulus_in_GPa": 117}, "structure": {"origin_choice": 2, "cell": {"a": 8.076}, "sites": [["La", "8a", 0.125, 0.125, 0.125], ["Al", "16d", 0.5, 0.5, 0.5]], "relaxed_in": "vdW-DF-cx", "starting_structure": "a calculated one from the Materials Project"}, "notes_on_the_results": {"notes": ["Elastic constants in GPa (atoms relaxed under strains of about 2%): C₁₁ = 147, C₁₂ = 34.0, C₄₄ = 42.5.", "A polycrystal, by Hill's mean: bulk modulus 71.6 GPa, shear modulus 47.6 GPa, Young's modulus 117 GPa, Poisson's ratio 0.23."]}, "run_times": {"this_calculation": ["The learned potential PET-OMat, finite-difference Hessian to precondition DFT's relaxation, 2 runs (6 atoms): 8 to 9 s each on 4 vCPUs (Intel Xeon).", "VASP, vdW-DF-cx relaxation in a fixed cell for the elastic constants, 2 runs (6 atoms, 12×12×12 k-mesh): 4.4 min (2 steps) and 8.6 min (3 steps) on 16 vCPUs.", "Together these used 3.5 vCPU-hours."]}}